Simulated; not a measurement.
{"formula": "Tl2Ti2O5", "space_group": "C2/m", "property": "spin–orbit splittings at the band edges", "method": {"name": "r²SCAN with spin–orbit coupling", "program": "dft", "known_error": "In our tests on 11 semiconductors with no atom heavier than tellurium, r²SCAN's split-off energies were typically 5% under the measured ones (in Carrier and Wei, arXiv:cond-mat/0403409), while its gaps are usually too narrow, and its spin splittings have had only one test against measurement (Sakano et al., arXiv:1205.3005)."}, "notes": ["The bands, and so the gap, were made self-consistent with spin–orbit coupling, with no atom moved.", "The crystal has an inversion, which with time reversal keeps every level twofold, so no band's spins are split.", "Coordinates of k are in the reciprocal axes of the conventional cell.", "The remaining notes are on the crystal's structure and ground state.", "The gap in r²SCAN is typically 20 to 30% too narrow, by our tests.", "With spin–orbit coupling a gap in r²SCAN is usually too narrow, so it needn't be nearer the real one than the gap without."], "values": {"r²SCAN_gap_without_the_coupling_eV": 2.72, "r²SCAN_gap_with_the_coupling_eV": 2.59, "valence_top_at": "near k = (0.25, 0.5, 0.08)", "conduction_bottom_at": "near k = (0.01, 0.49, 0)", "valence_spin_splitting_meV": 0, "valence_spin_splitting_coefficient_α_eV_Å": 0, "conduction_spin_splitting_meV": 0, "conduction_spin_splitting_coefficient_α_eV_Å": 0}, "structure": {"cell": {"a": 11.289, "b": 3.798, "c": 6.848, "beta": 96.51}, "sites": [["Tl", "4i", 0.3856, 0, 0.6225], ["Ti", "4i", 0.1493, 0, 0.9089], ["O", "2a", 0, 0, 0], ["O", "4i", 0.1448, 0, 0.653], ["O", "4i", 0.3187, 0, 0.0282]], "relaxed_in": "r²SCAN", "starting_structure": "a calculated one, made by putting other elements into a structure from the Materials Project or the Crystallography Open Database and relaxing it with the learned potential PET-OMat"}, "ground_state": {"method": "r²SCAN", "program": "dft", "energy_above_hull_meV_per_atom": 38, "magnetic_order": "none"}, "notes_on_the_results": {"notes": ["Without the coupling, neither edge is a threefold level that lies clear of the other bands, so no split-off energy is given."]}, "run_times": {"this_property": ["r²SCAN+SOC single point with band energies (9 atoms, 60 k-points, with a search for the band edges over many further k-points): 7 s on 16 vCPUs (Intel Xeon)."]}}